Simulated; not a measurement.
{"step": "CH2C(C)C* + O* → CHC(C)C* + OH*", "face": "Ru(10-15)", "about": "Part of a network of reactions for the thermal atomic layer deposition of Ru on itself. The slab was cut from the crystal at rev-vdW-DF2's lattice (a = 2.711, c = 4.276 Å), and is 7.2 Å thick, with its lowest 50% of atoms held. It has narrow (0001) terraces, between steps of both close-packed sorts. In rev-vdW-DF2's tests of this slab with Cl, CO and an adatom, a finer k-mesh than the energies' moved an energy of adsorption by up to 0.01 eV (0.6%), a wider cell (where the site was the same) by 0.01 eV (0.6%), and more held layers by 0.13 eV (7.0%), where the percentages are of those energies' mean size.", "method": "Plane-wave PAW DFT in our DFT code. rev-vdW-DF2 made the structures and vibrations, from starts that learned potentials proposed, and r²SCAN+rVV10, optB88-vdW and RPBE are single points on those structures. optB88-vdW is close kin to rev-vdW-DF2, so their agreement shows little, and RPBE has no dispersion, so it binds large fragments too weakly. A star marks what is adsorbed. Each fragment is alone in its cell on a clean face, where a film that grows is crowded and rough. Energies are electronic, with no zero-point energy unless they say so. The slab is Ru80, with its lowest 40 atoms held, in a cell of 1.35 nm² by 22.5 Å, with a dipole correction. Its k-mesh is 2×2 shifted for structures and 3×3 for energies, which are extrapolated from a Gaussian smearing of 0.2 eV. Each energy had a search for lower electronic states. rev-vdW-DF2's also tested for a magnet, and the other methods have spin only where it found one. Wavenumbers are with the slab held still, so by the reduced mass the stretch of a bond to one of its atoms is too low, by up to about half where that atom is much the lighter. Reactants and products are each at their lowest found, and apart, from runs that aren't among those timed here. Atoms count as bonded within 1.22 times the sum of their covalent radii plus 0.1 Å, and hollows of different stacking aren't told apart.", "search": "The learned potential PET-MAD began 18 scans and 40 guesses with the bonds half made, and refined the lowest, which it also tried at 24 other places. Another learned potential climbed from 32 copies of the lowest tops. DFT tried 4 of the lowest paths, and a lower one may exist. Moves between sites and conformers are taken to be faster than the step. One calculator jumped between all these structures, which is the likely cause of any warning on its trajectory's energy.", "known_errors": ["Against 15 barriers of small molecules on Ru, Rh, Ir and NiAl, derived from measurements (three are those of functionals that match molecular beams, one of them RPBE), the mean absolute error was 0.41 eV (46% of the mean size) in rev-vdW-DF2, 0.50 (55%) in r²SCAN+rVV10, 0.35 (39%) in optB88-vdW and 0.16 (18%) in RPBE. On average rev-vdW-DF2 put the 7 from the gas 0.56 eV (77%) too low, the 5 splittings on the surface 0.29 eV (31%) too low and the 3 recombinations 0.28 eV (22%) too high. In rev-vdW-DF2, 29 differences between them of over 0.2 eV (0.87 on average) were 58% off, and 86% had the right sign. So rev-vdW-DF2 missed our pass mark (0.2 eV and 25%, with differences under 50% off and 85% right in sign). RPBE met it. Trends between faces are barely tested. No measured case had a halogen, a precursor or a large ligand, or was on Mo or a silicide.", "A random 162 steps were searched again on PET-MAD alone, about three times as hard and from another seed. In rev-vdW-DF2 its top was over 0.1 eV lower (about 14% of a typical barrier) in 24, and that much higher in 11. Only 10 of the lower ones were converged saddles that lead to the products, and those were at most 0.5 eV lower.", "As a test of the program alone, VASP made r²SCAN+rVV10 single points on the same structures for 1099 steps of smaller fragments without spin. Its barriers differed from our DFT code's by a mean 0.004 eV (0.6% of their mean size), and by at most 0.03."], "outcome": "The top is a saddle that was converged on DFT's forces, with a negative curvature along its mode. DFT relaxations from its two sides gave the structures before and after it. Those could stop at 0.05 eV/Å, so either may be a shelf and no true minimum.", "top_above_the_reactants_eV": {"rev-vdW-DF2": 2.05, "r²SCAN+rVV10": 2.17, "optB88-vdW": 2.1, "RPBE": 2.08, "range": "0.12 eV, 6% of their mean size (0.12 eV without RPBE)"}, "reaction_energy_eV": {"rev-vdW-DF2": 1.02, "r²SCAN+rVV10": 1.05, "optB88-vdW": 1.07, "RPBE": 1.03, "range": "0.05 eV, 5% of their mean size (0.05 eV without RPBE)", "signs": "agree"}, "rates": {"about": "By transition-state theory, at kT/h over the highest in free energy of the top and the two sides, with no tunnelling, diffusion or count of equivalent paths. Where two fragments meet, a constant is per site, and is to be multiplied by both coverages. The adsorbate's atoms vibrate harmonically on a rigid slab, with imaginary modes and those under 50 cm⁻¹ raised to that, which understates the entropy of what is loosely bound.", "°C": [200, 300, 400], "forward": {"rev-vdW-DF2_zero_point_change_to_the_top_eV": -0.17, "rev-vdW-DF2_prefactor_over_the_top_at_300_°C_per_s": "5.3e+12", "log10_rate_constant_per_s": {"rev-vdW-DF2": [-7.3, -3.8, -1.3], "r²SCAN+rVV10": [-8.6, -4.8, -2.2], "optB88-vdW": [-7.9, -4.2, -1.7], "RPBE": [-7.7, -4.1, -1.5], "range": [1.3, 1.0, 0.9], "range_without_RPBE": [1.3, 1.0, 0.9]}}, "backward": {"rev-vdW-DF2_zero_point_change_to_the_top_eV": -0.11, "rev-vdW-DF2_prefactor_over_the_top_at_300_°C_per_s": "1.7e+12", "log10_rate_constant_per_s": {"rev-vdW-DF2": [2.5, 4.2, 5.4], "r²SCAN+rVV10": [1.5, 3.4, 4.7], "optB88-vdW": [2.5, 4.2, 5.4], "RPBE": [2.2, 4.0, 5.2], "range": [1.0, 0.8, 0.7], "range_without_RPBE": [1.0, 0.8, 0.7]}}}, "in_rev-vdW-DF2": {"apart": {"CH2C(C)C*": "C to 4 Ru; C to 2 Ru; C to 3 Ru; C to 1 Ru", "O*": "O to 2 Ru", "CHC(C)C*": "C to 3 Ru; C to 2 Ru (×2); C to 4 Ru", "OH*": "O to 2 Ru"}, "along_the_path": {"before": {"eV_against_the_top_on_the_structures_mesh": -1.66, "parting_C4–H5_Å": 1.1, "forming_H5–O7_Å": 3.41, "bonded": "C to 3 Ru (×2); C to 2 Ru; C to 1 Ru; O to 2 Ru"}, "top": {"eV_against_the_top_on_the_structures_mesh": 0.0, "parting_C4–H5_Å": 1.51, "forming_H5–O7_Å": 1.15, "bonded": "C to 3 Ru (×2); C to 2 Ru; C to 1 Ru; O to 1 Ru"}, "after": {"eV_against_the_top_on_the_structures_mesh": -0.95, "parting_C4–H5_Å": 4.29, "forming_H5–O7_Å": 0.98, "bonded": "C to 3 Ru (×2); C to 2 Ru; C to 1 Ru; O to 2 Ru"}}, "at_the_top": {"bonds_to_the_slab_Å": {"C1–Ru(s)": [1.97, 2.08, 2.1], "C2–Ru(s)": [2.22, 2.48], "C3–Ru(s)": [1.97, 2.06, 2.09], "C4–Ru(s)": [1.99], "O7–Ru(s)": [1.82]}, "own_bonds_Å": {"C1–C2": 1.49, "C2–C3": 1.5, "C2–C4": 1.45, "C4–H6": 1.1, "H5–O7": 1.15}, "bader_charge_e": -1.73, "bader_charges_e": {"C1": -0.5, "C2": -0.07, "C3": -0.49, "C4": -0.35, "H5": 0.45, "H6": 0.07, "O7": -0.85}, "work_function_eV": {"clean": 4.87, "with_it": 5.06}, "d_band_centre_of_the_bonded_atoms_when_clean_eV": -1.47, "largest_move_of_a_slab_atom_Å": 0.19, "wavenumbers_cm-1": "1253i 142 204 327 362 413 463 486 531 574 580 614 644 739 855 896 986 1005 1159 1274 3003", "structure_Å": "C1 0.00 0.00 0.03; C2 0.72 -1.15 0.65; C3 0.28 -2.43 0.01; C4 1.90 -1.00 1.48; H5 2.39 -2.38 1.82; H6 1.88 -0.27 2.30; O7 2.76 -3.46 1.71; Ru(s) 0.66 -1.16 -1.57; Ru(s) 0.35 1.52 -1.37; Ru(s) -1.84 -0.07 -0.65; Ru(s) 3.07 -0.88 -0.12; Ru(s) 0.95 -3.86 -1.37; Ru(s) -1.55 -2.77 -0.65; Ru(s) 3.28 -3.62 -0.03"}}, "run_times": ["a search for a fragment's poses with the learned potential PET-MAD (86 atoms): 363 s on 16 vCPUs (AMD EPYC).", "a search for a step's saddles with the learned potential PET-MAD (87 atoms): 1,350 s on 16 vCPUs (Intel Xeon).", "rev-vdW-DF2 search for a saddle and its ends in our DFT code, with the learned potential PET-MAD choosing the steps, 2 runs (87 atoms): 430 to 1,791 s each on 16 vCPUs (AMD EPYC, Intel Xeon).", "rev-vdW-DF2 relaxation of a slab in our DFT code (80 atoms): 45 s on 16 vCPUs (AMD EPYC).", "rev-vdW-DF2 single point on a slab in our DFT code, with a search for lower electronic states, 3 runs (80 to 87 atoms): 29 to 789 s each on 16 vCPUs (AMD EPYC, Intel Xeon).", "r²SCAN+rVV10 single point on a slab in our DFT code, with a search for lower electronic states, 2 runs (80 to 87 atoms): 156 to 225 s each on 16 vCPUs (AMD EPYC).", "optB88-vdW single point on a slab in our DFT code, with a search for lower electronic states, 2 runs (80 to 87 atoms): 54 to 66 s each on 16 vCPUs (AMD EPYC).", "RPBE single point on a slab in our DFT code, with a search for lower electronic states, 2 runs (80 to 87 atoms): 37 to 167 s each on 16 vCPUs (AMD EPYC, Intel Xeon).", "searches for saddles and their ends with a learned potential, and not DFT (87 atoms): 23 s on one shared H100.", "rev-vdW-DF2 force constants of an adsorbate by finite differences in our DFT code, 2 runs (87 atoms): 570 to 667 s each on 16 vCPUs (Intel Xeon)."]}